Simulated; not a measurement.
{"formula": "Eu2HI2F", "space_group": "P-4m2", "property": "band gap", "method": {"name": "HSE06, without phonons or spin–orbit coupling, but for the values that name the coupling", "program": "our DFT code", "known_error": "In our tests on three rock-salt chalcogenides of divalent europium, HSE06's gap was 1 to 1.5 eV narrower than the measured one, and we have no test on its other compounds."}, "notes": ["The least direct gap is taken within one spin.", "With divalent europium this gap depends on the code: VASP's is usually about 0.3 eV narrower than our DFT code's.", "That is with the moments along c, and is only an estimate, since a magnet's band edges may be other states in the two methods.", "The remaining notes are on the crystal's structure and ground state.", "r²SCAN can make the volume of a compound of divalent Eu 5% too small.", "r²SCAN puts europium's filled 4f states too high, so the real gap may be much wider than r²SCAN's.", "r²SCAN+rVV10 can choose the wrong magnetic order, or give one to a crystal that really has none."], "values": {"band_gap_eV": 2.96, "gap_type": "indirect", "valence_top_at": "X", "conduction_bottom_at": "Γ", "least_direct_gap_eV": 3.05, "least_direct_gap_at": "Γ", "band_gap_with_spin_orbit_eV": 2.7}, "structure": {"cell": {"a": 4.209, "c": 8.542}, "sites": [["Eu", "2g", 0, 0.5, 0.152], ["H", "1a", 0, 0, 0], ["I", "2g", 0, 0.5, 0.6698], ["F", "1b", 0.5, 0.5, 0]], "relaxed_in": "r²SCAN+rVV10", "starting_structure": "a calculated one from the Open Quantum Materials Database"}, "ground_state": {"method": "r²SCAN+rVV10", "program": "our DFT code", "energy_above_hull_meV_per_atom": 2, "band_gap_eV": 1.04, "band_gap_with_spin_orbit_eV": 0.79, "magnetic_order": "ferromagnetic"}, "notes_on_the_results": {"notes": ["Both edges belong to the majority spin.", "The gap with spin–orbit coupling is HSE06's, less the 0.26 eV that the coupling takes from the gap in r²SCAN+rVV10 on this structure."]}, "run_times": {"this_property": ["Our DFT code, HSE06 single point with band energies (6 atoms, 75 k-points, bands at 8 k-points, spin-polarised): 32 s on 16 vCPUs (Intel Xeon)."]}}